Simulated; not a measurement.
{"formula": "SrCuScSe3", "space_group": "P2_1/m", "property": "point defect", "of": {"defect": "Mg on Sc's site"}, "method": {"name": "r²SCAN supercell at one k-point, searched from several starting structures in PBEsol, corrected for its size, and set against HSE06's band edges", "program": "VASP 6.6.1, with our DFT code for the band edges and the permittivity, and pydefect 0.10.1 for the correction", "known_error": "Twenty-four acceptors' levels were 0.26 eV from measured ones on average, and mostly too deep; formation energies were 0.5 eV off for Schottky and Frenkel pairs, nearly all in halides, and a like calculation of neutral oxygen vacancies was 0.8 eV off."}, "notes": ["Charges from +1 to −1 were calculated, in a supercell of 48 atoms whose images lie 10.4 Å apart. There, at one mean-value k-point, away from Γ, VASP relaxed eight defect structures with PBEsol, and then, with r²SCAN, the best at each charge that the defect held. A relaxation stops, often at its first step in the second functional, once it is predicted to gain under 4 meV more in the first or 8 meV in the second, and that gain is counted. One that runs out of steps may have up to 50 meV left. The size correction (after Kumagai and Oba) uses a static permittivity of 12.4 to 18.1 by axis.", "Only the nearest neighbours are listed, so longer bonds may be left out.", "The remaining notes are on the crystal's structure and ground state.", "r²SCAN puts Cu's and Ag's filled d levels too high, so such a compound's gap is typically 0.6 to 1.1 eV too narrow, and can close."], "caution": "Some of these results are doubtful; see the notes after them.", "structure": {"cell": {"a": 8.25, "b": 3.975, "c": 8.936, "beta": 105.5}, "sites": [["Sr", "2e", 0.1986, 0.25, 0.2465], ["Cu", "2e", 0.0796, 0.25, 0.5853], ["Sc", "2e", 0.676, 0.25, 0.1618], ["Se", "2e", 0.1067, 0.25, 0.8649], ["Se", "2e", 0.5533, 0.25, 0.8432], ["Se", "2e", 0.7656, 0.25, 0.4726]], "relaxed_in": "r²SCAN", "starting_structure": "a calculated one from the Open Quantum Materials Database"}, "values": {"host_band_gap_eV": 1.3, "stable_charges": [0, -1], "further_charges_may_be_stable": true, "transition_levels": [{"charges": "0/-1", "above_valence_band_eV": null, "below_conduction_band_eV": null}], "formation_energy_with_fermi_level_at_valence_band_top_eV": {"0": null, "-1": 0.62}, "formation_energy_with_fermi_level_in_mid_gap_eV": -0.03, "growth_for_these_energies": {"favours_the_defect": "most", "chemical_potentials_from_elements_at_0_K_eV": {"Mg": -2.68, "Sc": -4.7}, "in_equilibrium_with": ["solid SrSe from the Materials Project", "solid CuSe from our own calculations", "solid MgSe from the Materials Project"]}}, "ground_state": {"method": "r²SCAN", "program": "our DFT code", "energy_above_hull_meV_per_atom": 6, "magnetic_order": "none"}, "notes_on_the_results": {"notes": ["Aligned by the mean electrostatic potential, HSE06's valence-band top lies 0.47 eV below r²SCAN's, and its conduction-band bottom 0.18 eV above r²SCAN's, whose gap is 0.65 eV with the supercell's settings. Unless it is said below, a deep level stays put while those edges move, so its depth changes by that edge's shift.", "The level (0/−1) isn't settled: at a charge of 0, the search for a trapped hole found only one that has at most a quarter of its orbital on any one atom, and whose depth this method can't give. It isn't known whether the defect can turn positive.", "At a charge of −1, it has 6 Se at 2.69 to 2.77 Å, where Sc had 6 Se at 2.68 to 2.75 Å.", "These further numbers aren't settled. A state at a charge of 0 isn't counted, since a carrier might trap itself more deeply. If it is counted, then by r²SCAN's own states, at 0 and −1, (0/−1) lies 0.17 eV inside the valence band. A carrier in a wide orbital is counted from its band edge there, and moves with it from r²SCAN to HSE06. The energy of a hole in a wide orbital depends on the cell. At its one k-point, the perfect crystal's highest filled level lies 0.31 eV below the valence-band top. At a charge of 0 the search for a trapped hole found one that is bound by 0.14 eV, but only 17% of it lies on its leading atom. The distortion that traps the hole costs 0.20 eV, so that its light would peak at 0.96 eV.", "These numbers aren't settled, and are only for information. With the Fermi level at the valence-band top, the formation energy came out at 0.58 eV or less at a charge of 0. A bound isn't a run's energy, but that of the next charge with a weakly bound carrier added.", "With the Fermi level less than 0.68 eV below the conduction-band bottom its energy is below zero, so it would form until it had pushed the Fermi level back.", "The remaining notes are on the crystal's structure and ground state.", "The crystal lies 6 meV per atom above another structure of this formula, one from OQMD in space group Cmcm."]}, "run_times": {"this_property": ["Our DFT code, r²SCAN single point (12 atoms, 36 k-points): 12 s on 4 vCPUs (AMD EPYC).", "Our DFT code, HSE06 single point with band energies (12 atoms, 48 k-points, bands at 1 k-point): 1.7 min on 16 vCPUs (AMD EPYC).", "Our DFT code, r²SCAN single point with band energies (12 atoms, 72 k-points, bands at 4 k-points): 20 s on 4 vCPUs (AMD EPYC).", "Our DFT code, r²SCAN DFPT Γ-point phonons, permittivity and Born charges with their ground state (12 atoms, 144 k-points, further k-points of its own for the field's response): 2.5 min on 16 vCPUs (AMD EPYC).", "pydefect, finite-size charge corrections, 12 runs: 2 to 3 s each on 4 vCPUs (AMD EPYC), summing to 34 s.", "Its runs, timed or not, include those on the perfect crystal, and any on an element, but not those behind its hull of competing phases."]}}